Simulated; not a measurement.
{"material": "amorphous Fe₇₁B₁₄Cr₁₀Co₅", "nominal_atomic_percent": {"B": 14.0, "Co": 5.0, "Cr": 10.0, "Fe": 71.0}, "how_its_cells_were_made": "The learned potential PET-OMat-S 1.0 cooled 4 melts of about 100 atoms (starting temperature 2400 to 2700 K) at 66 to 73 K/ps, with its pressure corrected to DFT's, to 45% of their starting temperature, and then to 300 K in a few ps. VASP, in r²SCAN at one k-point, with collinear spin from a ferromagnetic start, then relaxed each glass's atoms and volume at 0 K. So fast a quench leaves more disorder than a real glass has, and the composition may really crystallise or unmix.", "cell": "Number 3 of 4. One cell's values scatter about the glass's.", "atoms_in_the_cell": {"B": 13, "Co": 5, "Cr": 10, "Fe": 69}, "structure": {"method": "A learned potential's quench, relaxed in r²SCAN by VASP.", "cubic_cell_side_angstrom": 10.273, "positions_angstrom": {"B": [[7.55, 3.44, 4.15], [5.15, 8.95, 6.76], [4.26, 5.85, 5.25], [4.63, 4.02, 2.81], [1.89, 9.77, 4.54], [1.45, 7.02, 9.91], [1.25, 0.04, 0.55], [8.46, 5.86, 7.43], [2.51, 6.9, 2.59], [8.46, 3.3, 2.64], [2.64, 2.63, 5.58], [5.57, 8.21, 2.92], [9.8, 4.46, 0.02]], "Co": [[4.91, 6.36, 9.27], [4.39, 1.6, 6.3], [9.11, 7.73, 7.58], [5.4, 7.66, 4.98], [1.53, 2.51, 3.5]], "Cr": [[4.43, 6.2, 3.11], [5.42, 8.72, 9.16], [8.97, 5.14, 3.73], [7.51, 1.37, 3.31], [7.38, 6.58, 9.38], [4.18, 7.03, 7.07], [9.71, 2.47, 7.1], [2.21, 2.87, 7.9], [2.35, 5.34, 6.36], [9.68, 10.09, 7.62]], "Fe": [[3.32, 4.11, 4.33], [2.48, 4.53, 2.19], [6.38, 4.13, 9.9], [2.58, 7.24, 4.99], [5.83, 2.29, 1.41], [4.26, 8.22, 1.25], [1.13, 8.23, 3.4], [5.76, 10.24, 4.99], [8.05, 9.2, 9.32], [6.59, 4.35, 2.41], [3.35, 0.96, 4.37], [8.56, 4.33, 6.01], [7.05, 6.73, 3.14], [4.39, 4.31, 0.81], [6.36, 5.08, 7.37], [8.45, 0.75, 5.74], [0.45, 8.9, 5.74], [5.73, 2.5, 8.1], [1.92, 0.26, 2.51], [6.56, 8.71, 1.05], [3.62, 2.22, 2.3], [3.54, 0.14, 0.52], [0.12, 2.78, 9.41], [1.28, 1.08, 5.92], [10.07, 0.06, 3.97], [7.59, 6.49, 5.55], [1.75, 0.42, 8.71], [9.81, 6.32, 9.4], [9.51, 2.5, 4.37], [3.93, 2.25, 9.77], [6.06, 4.82, 4.74], [3.62, 8.85, 3.53], [1.16, 5.57, 3.85], [4.43, 3.9, 6.36], [4.13, 4.35, 8.65], [5.97, 0.73, 9.89], [5.96, 6.36, 1.07], [9.97, 1.56, 1.97], [10.15, 6.42, 5.78], [5.41, 2.45, 4.07], [2.43, 5.9, 8.53], [9.91, 9.37, 1.71], [4.13, 0.21, 8.13], [8.59, 7.55, 1.18], [9.28, 7.56, 3.61], [7.94, 1.66, 8.72], [6.62, 0.09, 7.33], [1.8, 2.14, 0.72], [3.12, 6.28, 0.61], [1.61, 4.52, 10.15], [0.25, 4.88, 7.69], [8.37, 4.15, 8.67], [6.92, 2.58, 6.04], [0.13, 3.87, 1.95], [0.25, 8.66, 9.71], [8.23, 2.79, 0.65], [8.32, 5.22, 1.12], [0.51, 6.35, 1.52], [0.84, 3.76, 5.52], [9.78, 0.69, 9.94], [2.98, 8.39, 9.18], [7.79, 0.4, 1.11], [6.7, 7.7, 7.39], [3.16, 9.36, 6.2], [1.36, 7.7, 7.54], [1.94, 8.42, 1.17], [8.15, 8.76, 5.57], [5.18, 0.15, 2.51], [7.48, 9.2, 3.3]]}}, "density": {"method": "The volume that VASP's r²SCAN gave after the learned potential's quench.", "known_error": "Against 31 measured amorphous metals it was 3% high on average, and its root-mean-square error in a change was 9%.", "g_per_cm3": 7.37}}